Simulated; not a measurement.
{"formula": "AgAs3O8", "space_group": "C2/m", "property": "surface energy and band edges", "of": {"face": "(1 0 0)", "termination": "half a plane of AgAs, with 2 O at 0.14 Å beneath it as cut"}, "method": {"name": "r²SCAN on a slab", "program": "dft"}, "notes": ["The cut leaves half of one plane on each side, and a face that ends in a whole plane can have very different values.", "The cut breaks 7.5 As–O (1.80 to 1.84 Å) and 2.5 Ag–O (2.26 Å) bonds per nm², besides 5.0 Ag–O (2.78 Å) contacts, for the two new faces together.", "The slab is bare and stoichiometric. A learned potential (PET-OMat) chose its cut and starting positions, from which r²SCAN relaxed it, with its middle held.", "The remaining notes are on the crystal's structure and ground state.", "r²SCAN puts Cu's and Ag's filled d levels too high, so such a compound's gap is typically 0.8 to 1.5 eV too narrow, and can close."], "caution": "Some of these results are doubtful; see the notes after them.", "structure": {"cell": {"a": 7.931, "b": 5.252, "c": 7.601, "beta": 88.77}, "sites": [["Ag", "2a", 0, 0, 0], ["As", "2c", 0, 0, 0.5], ["As", "4i", 0.3499, 0, 0.7033], ["O", "4i", 0.2261, 0, 0.5208], ["O", "4i", 0.2708, 0, 0.9022], ["O", "8j", 0.0173, 0.2414, 0.3249]], "relaxed_in": "r²SCAN", "starting_structure": "a calculated one from the Open Quantum Materials Database", "slab": {"atoms": 120, "thickness_A": 19.8, "surface_cell": {"a": 7.6, "b": 10.5, "gamma": 90.0}}}, "values": {"surface_energy_J_per_m2": null, "ionisation_energy_eV": null, "electron_affinity_eV": null}, "ground_state": {"method": "r²SCAN", "program": "dft", "energy_above_hull_meV_per_atom": 39, "magnetic_order": "none"}, "notes_on_the_results": {"notes": ["More than 3.5 Å below the face, neighbouring atoms move 0.5 Å against each other as the slab relaxes, so it may no longer be a piece of this crystal. So its figures are unreliable, and none is given as a value."], "on_the_method": {"known_error": "None applies, since it gives no value."}}, "run_times": {"this_property": ["The learned potential PET-OMat, first guess at the structure, which DFT may not use (12 atoms): 8 s on 4 vCPUs (AMD EPYC).", "The learned potential PET-OMat, screening and relaxations of candidate slabs, 3 runs (at most 128 atoms): from 3.7 min (1 face) to 13 min (12 faces) on 16 vCPUs, summing to 20 min.", "r²SCAN relaxation in a fixed cell, 7 runs (cell with vacuum): from 15 s (48 atoms, 8 k-points, 7 steps) to 7.8 min (120 atoms, 9 k-points, 10 steps) on 16 vCPUs, summing to 22 min.", "r²SCAN single point, 11 runs: from 6 s (48 atoms, 6 k-points, cell with vacuum) to 2.8 min (72 atoms, 48 k-points, cell with vacuum) on 16 vCPUs, summing to 13 min.", "r²SCAN single point with band energies, 3 runs (cell with vacuum): from 80 s (120 atoms, 12 k-points, bands at 17 k-points) to 9.9 min (120 atoms, 48 k-points, bands at 17 k-points) on 16 vCPUs, summing to 13 min.", "r²SCAN single point with band energies, 2 runs (12 atoms, bands at 1 k-point): 7 s (48 k-points) and 10 s (108 k-points) on 4 vCPUs (Intel Xeon).", "HSE06 single point with band energies (12 atoms, 108 k-points, bands at 1 k-point): 24 s on 16 vCPUs (Intel Xeon).", "HSE06 single point, 2 runs (cell with vacuum): 42 s (48 atoms, 6 k-points) and 12 min (72 atoms, 9 k-points) on 16 vCPUs.", "Together these used 21 vCPU-hours.", "These runs were for 3 cuts of its faces together."]}}